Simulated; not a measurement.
{"material": "amorphous SiO₂/largely crystalline HfO₂ with an oxide layer of 75% B and 25% Zr", "family": "dipole layers between amorphous silica and largely crystalline hafnia", "design": {"dopant": "B", "codopant": "Zr", "share": 25}, "added_cations_1e14_per_cm2": {"B": 5.44, "Zr": 1.81}, "method": "Learned potentials made this structure. NEP89 quenched the two films, and PET-MAD relaxed them, and then, with every mass set to 25 u, melted the middle of the stack at 5000 K, held it at 3200 K for 4.5 ps, cooled it to 1400 K in 9 ps and then to 100 K, and relaxed it. r²SCAN at 500 eV (PAW, Γ point, dipole correction) then relaxed it for up to 12 steps, towards 0.12 eV/Å. Atoms tagged 0 stayed where the potentials put them, and those tagged 2 moved as one body. The undoped stacks' and crystalline oxides' values were calculated beforehand in the DFT code, with the same PAW files. A threshold shift is the vacuum step of a blank, which is the same stack with a layer of HfO₂, less this stack's.", "check_against_measurements": "This method missed its check: for six elements, differences between mean shifts were 0.32 V off, where 0.25 was allowed and predicting no change gives 0.44. That supports a large change's direction, and not its size. The other quantities are unchecked. No measured shift was compared for B. No measured shift was compared for Zr.", "limits": "There is no silicon channel, gate metal or fixed charge, and the layer was put at the interface by hand. The potentials have no explicit long-range electrostatics. PET-MAD's energies favour large dipoles more than r²SCAN's do, so it probably exaggerates differences between layers. The slab's free faces can set its gap. The melt's height is fixed by an assumed volume for each oxide, which the added thickness mostly repeats.", "note": "This is one small glass. Its step scatters from glass to glass by 0.6 to 1.2 V, depending on the layer, so only the mean of many is a prediction. A state's shares are as the DFT code divides it among the atoms, and another division would give other shares.", "zero_of_the_shifts": "The blank only adds HfO₂ to HfO₂, which should shift nothing, yet its vacuum step lies 0.26 ± 0.05 V from that of the stack with no layer, for an unknown cause. So the zero of these shifts is unsure by about that much, and those from the blank were mostly more negative than the measured ones. This layer's mean shift is negative from the blank and positive from the stack with no layer, so the calculation doesn't show which way it moves a threshold.", "threshold_shift_of_all_cells_V": {"mean": -0.006, "standard_error": 0.083, "cells": 126, "mean_from_the_stack_with_no_layer": 0.252}, "r2SCAN": {"vacuum_step_hafnia_less_silica_eV": -1.236, "slab_gap_eV": 4.446, "highest_filled_state_shares": {"O": 0.96, "Si": 0.0, "Hf": 0.03, "B": 0.01, "Zr": 0.01}, "lowest_empty_state_shares": {"O": 0.4, "Si": 0.0, "Hf": 0.59, "B": 0.0, "Zr": 0.0}, "threshold_shift_V": -0.691, "largest_force_left_eV_per_angstrom": 0.637, "dopants": {"B": {"effective_coordination_number": 2.97, "oxygen_bond_angstrom": 1.368, "share_of_its_oxygens_on_Si": 0.67, "share_of_its_oxygens_on_Hf": 0.28}, "Zr": {"effective_coordination_number": 5.25, "oxygen_bond_angstrom": 2.078, "share_of_its_oxygens_on_Si": 0.36, "share_of_its_oxygens_on_Hf": 0.64}}, "Si_O_Si_bridges": 40, "oxygens_on_one_Si": 16, "O_O_bonds": 0}, "structure_from_the_learned_potentials": {"cell_angstrom": [10.5, 10.5, 29.0], "elements": "O O O O Si O O Si Si Si O O Si O O O O Si Si O O O O O Si Si O Si O O O O O Si Si Si O Si Si Si Si O O O O O O Si O O O O O O O O O O Si Si Si O O Si O O Si O O O Si O O O O O Hf O O Hf O O O O Hf O O O O O O O Hf O Hf O Hf O O Hf O O Hf Hf Hf Hf O Hf Hf O O Hf O O Hf O O O O O O Hf Hf O Hf O O O O O Hf Hf Hf O O Hf O Hf O O Hf O O O O O O O B B O B O B O B O O Zr O O O O Zr B", "tags": "101101000001100010010001011001010111111110001101100101011110111010010001211112222122122111112211122211121112211212122121211121121212222212211222111111111111111111111", "positions_angstrom": [[2.9, 7.063, 9.975], [8.428, 9.501, 7.632], [1.18, 2.353, 9.893], [1.388, 8.368, 13.018], [6.46, 1.243, 6.155], [8.68, 3.642, 13.224], [7.334, 5.438, 5.872], [0.918, 10.482, 6.67], [5.293, 10.36, 8.4], [8.407, 6.592, 6.331], [3.147, 2.494, 6.238], [1.153, 4.428, 12.861], [6.146, 9.031, 10.839], [2.041, 4.934, 6.209], [6.105, 4.55, 8.122], [6.341, 0.931, 7.748], [5.243, 10.158, 10.022], [0.314, 2.493, 8.482], [7.405, 8.448, 8.327], [1.941, 10.407, 10.156], [0.814, 1.424, 7.392], [8.409, 8.034, 5.5], [5.873, 8.886, 7.939], [4.692, 5.206, 10.39], [0.693, 5.272, 7.076], [6.417, 2.284, 10.835], [7.432, 3.507, 11.2], [3.574, 0.929, 6.284], [9.287, 2.164, 8.875], [5.295, 2.696, 9.76], [3.861, 0.274, 7.759], [5.683, 1.925, 12.208], [2.281, 0.068, 5.772], [0.691, 9.602, 9.49], [5.438, 10.448, 14.629], [2.476, 7.332, 13.586], [10.21, 4.697, 15.069], [1.321, 6.739, 9.801], [8.976, 1.266, 10.178], [9.036, 5.057, 13.925], [4.214, 1.913, 12.867], [7.872, 6.982, 7.823], [10.147, 10.115, 5.721], [5.003, 0.852, 5.486], [6.674, 9.619, 12.243], [0.498, 8.106, 10.042], [0.218, 3.897, 7.741], [1.246, 4.741, 14.476], [3.171, 1.916, 11.635], [9.927, 5.966, 6.305], [1.153, 6.205, 8.304], [5.219, 7.733, 11.111], [7.592, 0.254, 5.495], [4.213, 0.529, 13.754], [3.555, 4.084, 8.249], [7.372, 1.068, 10.301], [3.368, 6.513, 12.465], [9.788, 5.885, 12.701], [1.791, 1.297, 11.031], [6.264, 4.364, 6.49], [4.068, 6.605, 10.986], [9.853, 10.417, 10.009], [0.798, 5.631, 10.855], [4.898, 4.13, 9.163], [0.998, 0.877, 12.383], [6.743, 2.852, 6.041], [3.355, 4.049, 6.624], [1.783, 6.26, 14.577], [0.94, 9.397, 7.874], [4.732, 4.597, 5.935], [8.635, 9.6, 6.023], [7.422, 8.56, 9.941], [4.594, 9.404, 21.699], [9.248, 1.264, 15.625], [0.902, 0.24, 18.785], [5.635, 5.7, 17.908], [9.66, 4.094, 18.077], [7.363, 0.658, 23.459], [2.065, 9.402, 21.493], [0.823, 2.404, 23.081], [7.363, 7.66, 23.47], [5.977, 4.12, 19.695], [7.363, 4.153, 23.465], [4.92, 4.158, 23.507], [4.473, 0.757, 18.037], [4.919, 7.652, 23.51], [4.598, 2.406, 21.694], [8.414, 7.612, 19.841], [8.46, 0.703, 19.95], [8.551, 4.265, 19.813], [4.523, 4.237, 16.017], [8.025, 5.377, 17.484], [6.068, 2.405, 23.088], [9.841, 9.404, 21.702], [4.415, 4.062, 18.257], [3.232, 0.652, 19.822], [7.066, 2.328, 19.438], [4.921, 0.657, 23.51], [7.314, 5.913, 21.51], [6.066, 9.404, 23.091], [3.175, 4.133, 19.854], [3.342, 7.577, 19.821], [10.139, 0.136, 17.061], [0.818, 5.905, 23.084], [1.647, 2.245, 19.202], [2.196, 9.362, 19.424], [0.861, 7.784, 19.305], [3.48, 7.655, 21.979], [6.062, 5.906, 23.091], [8.235, 2.607, 17.857], [5.665, 2.426, 17.878], [8.727, 7.656, 21.992], [3.084, 5.82, 17.91], [7.313, 9.406, 21.506], [7.186, 5.908, 19.329], [4.597, 5.907, 21.691], [10.175, 4.158, 23.512], [0.264, 2.374, 17.716], [2.116, 7.658, 23.457], [5.066, 7.032, 15.953], [9.843, 5.908, 21.698], [1.767, 5.822, 19.404], [7.539, 9.462, 19.287], [6.098, 7.941, 18.898], [3.483, 4.156, 21.976], [9.313, 2.108, 11.55], [3.139, 2.339, 17.867], [2.07, 2.407, 21.493], [5.978, 0.403, 19.305], [2.116, 4.152, 23.45], [4.423, 7.409, 17.974], [3.485, 0.655, 21.976], [8.731, 4.157, 21.991], [10.176, 0.656, 23.51], [9.846, 2.408, 21.698], [0.821, 9.402, 23.083], [0.696, 4.087, 19.474], [8.733, 0.656, 21.988], [2.116, 0.653, 23.447], [0.094, 6.098, 18.014], [6.581, 5.214, 16.008], [2.067, 5.911, 21.497], [10.174, 7.653, 23.514], [7.318, 2.411, 21.504], [6.96, 0.428, 14.174], [5.678, 8.862, 14.66], [4.126, 3.149, 13.91], [8.87, 9.837, 13.196], [0.406, 5.325, 12.118], [3.673, 3.725, 15.082], [8.098, 10.291, 17.492], [4.733, 7.964, 15.022], [7.046, 3.41, 15.536], [0.044, 7.504, 18.167], [2.29, 3.794, 15.254], [7.57, 10.099, 13.17], [3.488, 8.16, 14.534], [0.747, 10.103, 15.49], [0.337, 9.974, 13.605], [3.574, 9.33, 17.834], [5.38, 0.522, 16.149], [7.804, 5.865, 14.558], [10.095, 8.507, 17.436], [7.466, 1.598, 16.186], [8.496, 3.116, 12.0]]}, "structure_after_r2SCAN": {"cell_angstrom": [10.5, 10.5, 29.0], "elements": "O O O O Si O O Si Si Si O O Si O O O O Si Si O O O O O Si Si O Si O O O O O Si Si Si O Si Si Si Si O O O O O O Si O O O O O O O O O O Si Si Si O O Si O O Si O O O Si O O O O O Hf O O Hf O O O O Hf O O O O O O O Hf O Hf O Hf O O Hf O O Hf Hf Hf Hf O Hf Hf O O Hf O O Hf O O O O O O Hf Hf O Hf O O O O O Hf Hf Hf O O Hf O Hf O O Hf O O O O O O O B B O B O B O B O O Zr O O O O Zr B", "tags": "101101000001100010010001011001010111111110001101100101011110111010010001211112222122122111112211122211121112211212122121211121121212222212211222111111111111111111111", "positions_angstrom": [[2.947, 7.107, 9.911], [8.428, 9.501, 7.632], [1.173, 2.306, 9.902], [1.484, 8.523, 13.209], [6.46, 1.243, 6.155], [8.943, 3.511, 13.12], [7.334, 5.438, 5.872], [0.918, 10.482, 6.67], [5.293, 10.36, 8.4], [8.407, 6.592, 6.331], [3.147, 2.494, 6.238], [1.401, 4.332, 12.825], [6.145, 8.962, 10.775], [2.041, 4.934, 6.209], [6.105, 4.55, 8.122], [6.341, 0.931, 7.748], [5.233, 10.113, 10.014], [0.314, 2.493, 8.482], [7.405, 8.448, 8.327], [1.881, 10.334, 10.194], [0.814, 1.424, 7.392], [8.409, 8.034, 5.5], [5.873, 8.886, 7.939], [4.664, 5.189, 10.402], [0.693, 5.272, 7.076], [6.473, 2.259, 10.793], [7.533, 3.432, 11.194], [3.574, 0.929, 6.284], [9.287, 2.164, 8.875], [5.33, 2.71, 9.763], [3.861, 0.274, 7.759], [5.776, 1.863, 12.172], [2.281, 0.068, 5.772], [0.667, 9.53, 9.486], [5.605, 10.085, 14.341], [2.515, 7.384, 13.654], [10.398, 4.497, 15.019], [1.379, 6.715, 9.79], [8.959, 1.164, 10.094], [9.262, 4.909, 13.843], [4.286, 1.636, 12.733], [7.872, 6.982, 7.823], [10.147, 10.115, 5.721], [5.003, 0.852, 5.486], [6.779, 9.53, 12.123], [0.499, 8.036, 10.054], [0.218, 3.897, 7.741], [1.435, 4.674, 14.433], [3.27, 1.727, 11.494], [9.927, 5.966, 6.305], [1.153, 6.205, 8.304], [5.24, 7.682, 11.102], [7.592, 0.254, 5.495], [4.389, 0.163, 13.453], [3.555, 4.084, 8.249], [7.354, 1.022, 10.199], [3.323, 6.582, 12.441], [10.03, 5.78, 12.68], [1.789, 1.235, 11.037], [6.264, 4.364, 6.49], [4.052, 6.604, 10.975], [9.802, 10.318, 9.906], [0.995, 5.533, 10.82], [4.898, 4.13, 9.163], [1.075, 0.916, 12.465], [6.743, 2.852, 6.041], [3.355, 4.049, 6.624], [1.806, 6.232, 14.556], [0.94, 9.397, 7.874], [4.732, 4.597, 5.935], [8.635, 9.6, 6.023], [7.44, 8.5, 9.921], [4.96, 8.887, 21.396], [9.53, 0.822, 15.215], [1.211, -0.104, 18.671], [5.91, 5.255, 17.714], [9.98, 3.713, 17.757], [7.729, 0.141, 23.156], [2.431, 8.885, 21.19], [1.189, 1.887, 22.778], [7.728, 7.143, 23.168], [6.329, 3.575, 19.41], [7.728, 3.636, 23.162], [5.285, 3.641, 23.204], [4.859, 0.265, 17.809], [5.285, 7.135, 23.207], [4.964, 1.889, 21.391], [8.768, 7.016, 19.597], [8.906, 0.182, 19.58], [8.903, 3.753, 19.504], [4.774, 3.846, 15.852], [8.287, 4.898, 17.226], [6.434, 1.888, 22.785], [10.207, 8.887, 21.399], [4.763, 3.565, 18.022], [3.61, 0.178, 19.551], [7.476, 1.787, 19.114], [5.287, 0.14, 23.207], [7.68, 5.396, 21.207], [6.432, 8.887, 22.788], [3.486, 3.623, 19.568], [3.642, 7.119, 19.537], [10.296, -0.003, 17.047], [1.184, 5.388, 22.781], [2.033, 1.855, 18.952], [2.511, 8.962, 19.132], [1.134, 7.431, 19.125], [3.846, 7.137, 21.676], [6.428, 5.388, 22.788], [8.661, 2.124, 17.511], [6.074, 1.934, 17.566], [9.093, 7.139, 21.689], [3.372, 5.381, 17.667], [7.678, 8.889, 21.203], [7.499, 5.398, 19.077], [4.963, 5.39, 21.388], [10.541, 3.641, 23.209], [0.645, 1.984, 17.419], [2.482, 7.141, 23.154], [5.351, 6.653, 15.708], [10.209, 5.391, 21.395], [2.047, 5.454, 19.118], [7.996, 8.915, 18.895], [6.48, 7.49, 18.576], [3.849, 3.639, 21.673], [9.32, 1.892, 11.512], [3.523, 1.859, 17.616], [2.435, 1.89, 21.19], [6.372, -0.076, 19.062], [2.482, 3.634, 23.147], [4.733, 6.971, 17.737], [3.851, 0.138, 21.673], [9.097, 3.64, 21.688], [10.542, 0.139, 23.207], [10.211, 1.891, 21.395], [1.187, 8.885, 22.78], [1.041, 3.696, 19.119], [9.099, 0.139, 21.685], [2.482, 0.136, 23.144], [0.223, 5.814, 17.884], [6.803, 4.844, 15.801], [2.433, 5.394, 21.194], [10.54, 7.136, 23.212], [7.684, 1.893, 21.201], [7.144, 0.168, 14.014], [5.873, 8.494, 14.344], [4.038, 2.738, 13.87], [9.057, 9.631, 12.975], [0.642, 5.224, 12.086], [3.786, 3.443, 15.005], [8.202, 10.029, 17.117], [4.95, 7.652, 14.872], [7.281, 3.056, 15.271], [0.071, 7.183, 18.222], [2.46, 3.76, 15.265], [7.768, 9.903, 12.98], [3.658, 7.965, 14.652], [0.98, 9.806, 15.694], [0.337, 10.124, 13.814], [3.919, 8.883, 17.589], [5.546, 0.124, 15.863], [7.998, 5.661, 14.455], [9.921, 8.265, 17.716], [7.665, 1.211, 15.863], [8.609, 2.978, 11.939]]}, "run_times": ["melt and quench of 2 cells with the learned potential PET-MAD, 64 runs (165 atoms): 2,003 to 8,393 s each on 4 vCPUs (AMD EPYC, Intel Xeon).", "r²SCAN relaxation, 128 runs (165 atoms): 113 to 844 s each on 16 vCPUs (AMD EPYC, Intel Xeon).", "HSE06 single point, 4 runs (165 atoms): 447 to 680 s each on 16 vCPUs (AMD EPYC, Intel Xeon)."]}